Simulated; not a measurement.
{"formula": "Y2O2Te", "space_group": "I4/mmm", "property": "point defect", "of": {"defect": "O on Te's site"}, "method": {"name": "HSE06 supercell at one k-point, with the atoms held where r²SCAN left them after a search in PBEsol, and corrected for its size", "program": "VASP 6.6.1, with our DFT code for the band gap and the permittivities, and pydefect 0.10.1 for the correction"}, "notes": ["Charges from +2 to −2 were calculated, in a supercell of 60 atoms whose images lie 11.1 Å apart. There, at one mean-value k-point, away from Γ, VASP relaxed 18 defect structures with PBEsol, and then, with r²SCAN, the best at each charge that the defect held. A relaxation stops, often at its first step in the second functional, once it is predicted to gain under 4 meV more in the first or 8 meV in the second, and that gain is counted. One that runs out of steps may have up to 50 meV left. The size correction (after Kumagai and Oba) uses a static permittivity of 14 to 28 by axis.", "The remaining notes are on the crystal's structure and ground state.", "The gap in r²SCAN is typically 20 to 30% too narrow, by our tests."], "caution": "Some of these results are doubtful; see the notes after them.", "values": {"host_band_gap_eV": 1.65, "stable_charges": [2, 0], "transition_levels": [{"charges": "+2/0", "above_valence_band_eV": 0.29, "below_conduction_band_eV": 1.36}]}, "structure": {"cell": {"a": 3.924, "c": 12.464}, "sites": [["Y", "4e", 0, 0, 0.3367], ["O", "4d", 0, 0.5, 0.25], ["Te", "2a", 0, 0, 0]], "relaxed_in": "r²SCAN", "starting_structure": "a calculated one from the Materials Project"}, "ground_state": {"method": "r²SCAN", "program": "our DFT code", "energy_above_hull_meV_per_atom": 0, "magnetic_order": "none"}, "notes_on_the_results": {"notes": ["VASP then ran HSE06 on three of the defect's structures and on the perfect cell, with the atoms held. Those are the states that were stable in r²SCAN or might become so, and the hybrid hasn't tested any other charge. The valence-band top is the perfect cell's highest level, moved by r²SCAN's step from its k-point to the true top, and the gap of 1.7 eV is HSE06's by our DFT code. These values leave out spin–orbit coupling, which narrows the ground state's gap by 0.02 eV.", "As the Fermi level rises through the gap, the defect's charge goes from +2 to 0. (+2/0) lies 0.29 eV above the valence-band top and 1.36 eV below the conduction-band bottom. It takes more than one electron at once (negative U), and there the charge +1 lies 0.39 eV higher. No negative state was found to be stable in the gap.", "Counting from the valence-band top, the study from r²SCAN's energies, in the same gap, has (+2/0) at 0.26 eV.", "At a charge of 0, it has 2 Y at 2.12 Å, 2 Te at 3.23 Å and 4 O at 3.37 Å, where Te had 10 Y at 3.44 to 4.20 Å, 8 O at 3.68 Å and 4 Te at 3.92 Å (of which 8 Y are now 3.85 to 4.92 Å away, 4 O are now 4.55 Å away and 2 Te are now 4.69 Å away), and lies 1.7 Å off the site. At a charge of +2, it has 2 Te at 2.12 to 3.70 Å, 4 Y at 2.31 to 3.47 Å and 2 O at 3.13 Å, where Te had 10 Y at 3.44 to 4.20 Å, 8 O at 3.68 Å and 4 Te at 3.92 Å (of which 6 Y are now 4.74 to 5.43 Å away, 6 O are now 3.93 to 5.21 Å away and 2 Te are now 4.79 to 5.68 Å away), and lies 2.3 Å off the site.", "That near the valence-band top, and at so high a charge, (+2/0) may not lie in the gap at all, given the error of the correction for the cell's size.", "At a charge of +2 it has moved so far that it is really an interstitial beside a vacancy. An electron that might trap itself beside it wasn't sought. Only the nearest neighbours are listed, so longer bonds may be left out."], "on_the_method": {"known_error": "This sort of defect wasn't checked systematically, but donors' levels deeper than 0.1 eV were 0.3 eV from measured ones on average, and anion vacancies' 0.5 eV."}}, "run_times": {"this_property": ["Our DFT code, r²SCAN single point (5 atoms, 100 k-points): 4 s on 4 vCPUs (AMD EPYC).", "Our DFT code, HSE06 single point with band energies (5 atoms, 147 k-points, bands at 4 k-points): 6.1 min on 16 vCPUs (AMD EPYC).", "Our DFT code, r²SCAN single point with band energies (5 atoms, 243 k-points, bands at 4 k-points): 5 s on 4 vCPUs (AMD EPYC).", "Our DFT code, r²SCAN DFPT Γ-point phonons, permittivity and Born charges with their ground state (5 atoms, 147 k-points, further k-points of its own for the field's response): 34 s on 4 vCPUs (AMD EPYC).", "pydefect, finite-size charge corrections, 18 runs: 2 to 7 s each on 4 vCPUs, summing to 50 s.", "Its runs, timed or not, include those on the perfect crystal, and the semilocal search for the defect's structures."]}}